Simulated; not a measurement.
{"formula": "La2Ag4Al5", "space_group": "Immm", "property": "orbital make-up of the electronic states", "method": {"name": "r²SCAN, with Löwdin's projections of the states", "program": "our DFT code", "known_error": "In our tests on 61 crystals, our DFT code and VASP agreed within 0.05 eV on a centre and 1 point on a share nine times in ten, but another choice of orbitals often changes a share by 10 to 60% of itself, and typically moves a centre by 0.1 eV, or by 0.3 for an early metal's d and 0.7 for a metal's p."}, "notes": ["Our DFT code projects the states on free atoms' orbitals, made orthogonal by Löwdin's method, and our own script averages over energy, so counts and shares are approximate.", "A shell's centre is the mean energy of the middle 80% of its filled states, over all its element's atoms, and its marks are the means around their 10% and 90% points. Its count includes its share of the bonds, so a formally empty shell has one too.", "Energies are from the Fermi level, and states are counted down to −12 eV, or −17 for La 5d and Al 3p. A shell may have gaps between its marks, so its centre is a mean and needn't be a level. Weight in a distant band can pull a mark far out, and the centre too.", "Densities of states are of both spins, and are converged to about 5%, except beside narrow peaks and in dips. Those at the Fermi level are averaged over about 0.1 eV, so beside a steep edge they take in its tail.", "The rest of the states lies in shells that aren't named, such as most elements' outer s, or in no orbital, as between the atoms. Most metals' empty p shells aren't projected on, so their neighbours' counts and shares take in part of that weight.", "The d shell of La is wide enough to take in part of the neighbours' states, so its weight in the filled states and at the Fermi level can be too high.", "The f shell of La is empty in the free atom, so its count is mixed in from other states, and its weight in the filled states and at the Fermi level depends much on the projection."], "values": {"filled_shells": {"La 5d": {"electrons_per_atom": 2.3, "centre_eV": -2.28, "lower_mark_eV": -6.4, "upper_mark_eV": -0.5}, "La 4f": {"electrons_per_atom": 0.1, "centre_eV": -2.02, "lower_mark_eV": -6.0, "upper_mark_eV": -0.3}, "Ag 4d": {"electrons_per_atom": 9.7, "centre_eV": -5.68, "lower_mark_eV": -6.4, "upper_mark_eV": -4.6}, "Al 3p": {"electrons_per_atom": 2.4, "centre_eV": -2.96, "lower_mark_eV": -6.8, "upper_mark_eV": -0.7}}, "states_at_the_fermi_level_per_eV_per_atom": 0.27, "mean_states_per_eV_per_atom_in_ranges_from_the_fermi_level": {"−1.5 to 0 eV": 0.45, "−0.3 to 0 eV": 0.24, "0 to 0.3 eV": 0.34, "0 to 1.5 eV": 0.42}, "shares_at_the_fermi_level_percent": {"Al 3p": 39, "La 5d": 31, "Ag 4d": 5, "La 4f": 5, "the rest": 20}, "states_at_the_fermi_level_per_eV_per_atom_of_its_element": {"La 5d": 0.46, "La 4f": 0.068, "Ag 4d": 0.034, "Al 3p": 0.23}}, "structure": {"cell": {"a": 5.506, "b": 8.848, "c": 9.576}, "sites": [["La", "4g", 0, 0.236, 0], ["Ag", "8l", 0, 0.2444, 0.3338], ["Al", "2b", 0, 0.5, 0.5], ["Al", "8m", 0.2508, 0, 0.2549]], "relaxed_in": "r²SCAN", "starting_structure": "a calculated one from the Alexandria database"}, "ground_state": {"method": "r²SCAN", "program": "our DFT code", "energy_above_hull_meV_per_atom": 74, "magnetic_order": "none"}, "notes_on_the_results": {"notes": ["Within 1.5 eV of the Fermi level the density of states, per eV and atom and averaged over about 0.1 eV, is highest (0.66) at the upper end of that range. Within 1.5 eV of the Fermi level it is lowest (0.23) at −0.15 eV."]}, "run_times": {"this_property": ["Our DFT code, r²SCAN single point with density of states (11 atoms, 8×8×8 k-mesh, 14×14×14 k-mesh for the density of states): 44 s on 16 vCPUs (AMD EPYC)."]}}